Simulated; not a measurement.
{"formula": "Y4BiAs2Te", "space_group": "P2/m", "property": "relaxed structure and formation energy", "method": {"name": "r²SCAN+rVV10", "program": "dft"}, "notes": ["A learned potential took the relaxation's first steps, and DFT finished it. No distortion of lower symmetry was looked for, except any that an order of spins or orbitals brings, so the crystal may be unstable against one.", "The values with spin–orbit coupling rest on a further run, with no atom moved. All the others leave it out.", "The hull is built from a list of measured and predicted phases of these elements, in the same method. Most of those were relaxed by a learned potential and then loosely by DFT, which in a few left the potential's cell as it was.", "In our tests the cohesive energies of 22 transition metals missed by 0.4 eV per atom on average, and a compound carries its elements' errors in proportion.", "Without spin–orbit coupling, which lowers free atoms of Tl, Pb, Bi and Po, the cohesive energy is too high.", "The states at the Fermi level are averaged over about 0.1 eV.", "A label such as Y1 counts that element's sites, in the structure's order.", "The formation energy is relative to hcp Y (ferromagnetic in r²SCAN+rVV10, unlike the real metal; the moments lower that metal by about 40 meV per Y atom), rhombohedral Bi, grey As and trigonal Te.", "Our list of phases has no other structure of this formula, so none was compared."], "values": {"formation_energy_eV_per_atom": -1.628, "energy_above_hull_meV_per_atom": 15, "cohesive_energy_eV_per_atom": 5.2, "band_gap_eV": 0.0, "states_at_fermi_level_per_eV_per_atom": 0.26, "unenhanced_sommerfeld_coefficient_mJ_per_K2_per_mol_of_atoms": 0.61, "density_g_per_cm3": 6.45, "volume_Å3_per_atom": 27.09, "magnetic_order": "none", "formation_energy_with_spin_orbit_eV_per_atom": -1.622, "band_gap_with_spin_orbit_eV": 0.0, "states_at_fermi_level_with_spin_orbit_per_eV_per_atom": 0.26, "dimensions_of_bonding": 3, "is_polar": false, "nearest_neighbours_Å": {"Y–As": 2.89, "Y–Bi": 3.1, "Y–Te": 3.12}, "neighbours": {"Y1": "3 As (2 at 2.89 and 1 at 2.91 Å), 1 Bi at 3.10 Å and 2 Te at 3.12 Å", "Y2": "3 As (1 at 2.89 and 2 at 2.91 Å), 2 Bi at 3.10 Å and 1 Te at 3.12 Å [YAs₃Te, with angles of 90, 93 and 175°]", "Bi": "6 Y at 3.10 Å [octahedron, angles 85 to 95°]", "As1": "6 Y at 2.89 Å", "As2": "6 Y at 2.91 Å", "Te": "6 Y at 3.12 Å"}, "shortest_distances_of_other_pairs_Å": {"Y–Y": 3.95}, "lowest_mixture_of_other_formulas": [{"formula": "Y4As3Te", "space_group": "P6_3/mmc", "share_of_atoms": 0.5, "formation_energy_eV_per_atom": -1.823, "structure_is_by_analogy": true}, {"formula": "YBi", "space_group": "Fm-3m", "share_of_atoms": 0.25, "formation_energy_eV_per_atom": -1.141, "structure_is_from": "the Materials Project"}, {"formula": "Y2AsTe", "space_group": "P6_3/mmc", "share_of_atoms": 0.25, "formation_energy_eV_per_atom": -1.787, "structure_is_by_analogy": true}], "energy_above_that_mixture_meV_per_atom": 15}, "structure": {"cell": {"a": 7.31, "b": 4.22, "c": 7.436, "beta": 109.11}, "sites": [["Y", "2m", 0.2388, 0, 0.7232], ["Y", "2n", 0.2564, 0.5, 0.2745], ["Bi", "1a", 0, 0, 0], ["As", "1f", 0, 0.5, 0.5], ["As", "1g", 0.5, 0, 0.5], ["Te", "1e", 0.5, 0.5, 0]], "relaxed_in": "r²SCAN+rVV10", "before_relaxation": {"source": "a calculated one from the Alexandria database", "space_group": "P2/m", "cell": {"a": 7.351, "b": 4.241, "c": 7.479, "beta": 109.01}, "sites": [["Y", "2m", 0.239, 0, 0.7227], ["Y", "2n", 0.2575, 0.5, 0.2754], ["Bi", "1a", 0, 0, 0], ["As", "1f", 0, 0.5, 0.5], ["As", "1g", 0.5, 0, 0.5], ["Te", "1e", 0.5, 0.5, 0]]}}, "notes_on_the_results": {"notes": ["Through its 3 As and 2 Te, Y1 shares edges with 8 Y, and corners with 9 Y (Y–As/Te–Y 93 to 180°). Through its 3 As and 1 Te, Y2 shares edges with 5 Y, and corners with 10 Y (Y–As/Te–Y 93 to 180°). That count leaves out Bi.", "No lower state came from starting with parallel spins."], "on_the_method": {"known_error": "On compounds with a large volume per atom in our tests, it missed measured formation enthalpies by 0.06 eV per atom and volumes by 1.7% on average. Its competing phases and elements may have used any of our builds. Put on one zero, their energies agreed within 0.13 meV per atom in nine of ten, but about one magnetic run in fifty ended in another state."}}, "run_times": {"relaxation_and_ground_state": ["The learned potential PET-MAD, first guess at the structure, which DFT may not use (8 atoms): 11 s on 4 vCPUs (AMD EPYC).", "r²SCAN+rVV10 single point, 2 runs (8 atoms): 16 s (48 k-points, spin-polarised) and 16 s (144 k-points, light settings) on 4 vCPUs (AMD EPYC).", "r²SCAN+rVV10 single point, 3 runs (8 atoms): from 8 s (144 k-points, spin-polarised, light settings) to 9 s (384 k-points) on 16 vCPUs (AMD EPYC), summing to 26 s.", "r²SCAN+rVV10 relaxation, 2 runs (8 atoms): 12 s (168 k-points, 5 steps) and 15 s (384 k-points, 4 steps) on 16 vCPUs (AMD EPYC).", "r²SCAN+rVV10 single point with band energies (8 atoms, 224 k-points, bands at 299 k-points): 15 s on 16 vCPUs (AMD EPYC).", "r²SCAN+rVV10 single point with density of states (8 atoms, 96 k-points, 768-point k-mesh for the density of states): 11 s on 16 vCPUs (AMD EPYC).", "r²SCAN+rVV10+SOC single point with density of states (8 atoms, 96 k-points, 768-point k-mesh for the density of states): 36 s on 16 vCPUs (AMD EPYC).", "Together these used 34 vCPU-minutes."]}}